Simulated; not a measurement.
{"series": "β-hydride elimination, as the reaction changes (crystal: InP; face: (110); cover of the other sites: none; site: two bonded surface atoms; other atom's group: nothing)", "what_changes": "the reaction", "about": "These values are gathered from the members' own records, and the series may have further members that aren't given here. A pair of members is compared in the methods that have both. The methods disagree on it if two put it in opposite orders, each by more than any stated margin, and it's otherwise too close to tell if one is within that margin. Signs are counted likewise. A percentage is null where the mean size is within the margin. Agreement between methods doesn't show that they're right.", "quantities": [{"quantity": "the reaction energy, in eV", "methods_and_checks": ["Plane-wave PAW DFT on slabs in the DFT code, with no zero-point terms. A learned potential proposed the structures, r²SCAN+rVV10 converged them, and any other method is a single point on those. Too few measurements were found to check this sort of step. Against 2 barriers to ethylene's leaving from ethyl groups on Si(001), with and without Ge, with zero-point terms added and the lowest of our mechanisms for each, r²SCAN+rVV10 was off by 0.06 eV on average (3% of their mean size), and too high in 1. On the same structures the error was 0.17 eV (9%) in HSE06-D3(BJ), 0.16 eV (8%) in rev-vdW-DF2, 0.59 eV (31%) in RPBE. Both references rest on desorption peaks with an assumed prefactor, and are uncertain by about 15%. RPBE has no dispersion term, so can put a state that dispersion binds, as it does a large adsorbed molecule, far too high. The methods' agreement is therefore also counted without it."], "members": [{"member": "C(CH₃)₃* → H* + CH₂C(CH₃)₂(g), at two bonded surface atoms (In–C(CH₃)₃ and bare P)", "r²SCAN+rVV10": 0.73, "HSE06-D3(BJ)": 0.76, "rev-vdW-DF2": 0.47, "RPBE": -0.25}, {"member": "C₂H₅* → H* + C₂H₄(g), at two bonded surface atoms (In–C₂H₅ and bare P)", "note": "Its own record lists a doubt.", "r²SCAN+rVV10": 0.74, "HSE06-D3(BJ)": 0.8, "rev-vdW-DF2": 0.58, "RPBE": 0.24}], "agreement": {"margin": 0.03, "all methods but RPBE": {"on_each_member's_sign": {"agree": 2, "disagree": 0}, "on_each_pair's_order": {"agree": 0, "disagree": 0, "too_close_to_tell": 1}}, "all methods": {"on_each_member's_sign": {"agree": 1, "disagree": 1}, "on_each_pair's_order": {"agree": 0, "disagree": 0, "too_close_to_tell": 1}}, "HSE06-D3(BJ) against r²SCAN+rVV10": {"on_each_member's_sign": {"agree": 2, "disagree": 0}, "on_each_pair's_order": {"agree": 0, "disagree": 0, "too_close_to_tell": 1}, "mean_difference": 0.045, "mean_absolute_difference_as_percent_of_the_mean_size": 6.1, "mean_absolute_difference_in_changes_between_members_as_percent_of_their_mean_size": null}, "rev-vdW-DF2 against r²SCAN+rVV10": {"on_each_member's_sign": {"agree": 2, "disagree": 0}, "on_each_pair's_order": {"agree": 0, "disagree": 0, "too_close_to_tell": 1}, "mean_difference": -0.21, "mean_absolute_difference_as_percent_of_the_mean_size": 28.6, "mean_absolute_difference_in_changes_between_members_as_percent_of_their_mean_size": null}, "RPBE against r²SCAN+rVV10": {"on_each_member's_sign": {"agree": 1, "disagree": 1}, "on_each_pair's_order": {"agree": 0, "disagree": 0, "too_close_to_tell": 1}, "mean_difference": -0.74, "mean_absolute_difference_as_percent_of_the_mean_size": 100.7, "mean_absolute_difference_in_changes_between_members_as_percent_of_their_mean_size": null}}}]}